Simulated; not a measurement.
{"formula": "InRhBr6", "space_group": "C2", "property": "orbital make-up of the electronic states", "method": {"name": "r²SCAN+rVV10, with Löwdin's projections of the states", "program": "our DFT code", "known_error": "In our tests on 61 crystals, our DFT code and VASP agreed within 0.05 eV on a centre and 1 point on a share nine times in ten, but another choice of orbitals often changes a share by 10 to 60% of itself, and typically moves a centre by 0.1 eV, or by 0.3 for an early metal's d and 0.7 for a metal's p."}, "notes": ["Our DFT code projects the states on free atoms' orbitals, made orthogonal by Löwdin's method, and our own script averages over energy, so counts and shares are approximate.", "A shell's centre is the mean energy of the middle 80% of its filled states, over all its element's atoms, and its marks are the means around their 10% and 90% points. Its count includes its share of the bonds, so a formally empty shell has one too.", "Energies are from the valence-band top, and states are counted down to −12 eV, or −17 for In 5s, In 5p and Br 4p. A shell may have gaps between its marks, so its centre is a mean and needn't be a level. Weight in a distant band can pull a mark far out, and the centre too.", "The shares of the highest filled and the lowest empty state are means over any states that are degenerate with them. Those within 0.3 eV can differ, since a flatter band nearby can outweigh that state.", "The rest of the states lies in shells that aren't named, such as most elements' outer s, or in no orbital, as between the atoms. Most metals' empty p shells aren't projected on, so their neighbours' counts and shares take in part of that weight.", "These states are calculated without spin–orbit coupling, which would split Br 4p and In 5p.", "The remaining notes are on the crystal's structure and ground state.", "In our tests on compounds of Rh, Ir, Pd, Pt or Au with oxygen or a halogen, the gap in r²SCAN+rVV10 was typically 30 to 50% narrower than HSE06's, which may itself be too wide."], "structure": {"cell": {"a": 6.558, "b": 11.318, "c": 6.486, "beta": 108.98}, "sites": [["In", "2a", 0, 0, 0], ["Rh", "2a", 0, 0.6665, 0], ["Br", "4c", 0.2261, 0.8217, 0.241], ["Br", "4c", 0.2328, 0.665, 0.7642], ["Br", "4c", 0.2329, 0.513, 0.2388]], "relaxed_in": "r²SCAN+rVV10", "starting_structure": "a calculated one from the Open Quantum Materials Database"}, "values": {"filled_shells": {"In 5s": {"electrons_per_atom": 1.0, "centre_eV": -6.07, "lower_mark_eV": -13.6, "upper_mark_eV": -2.8}, "In 5p": {"electrons_per_atom": 1.5, "centre_eV": null, "lower_mark_eV": null, "upper_mark_eV": -1.7}, "Rh 4d": {"electrons_per_atom": 7.8, "centre_eV": -2.06, "lower_mark_eV": -4.1, "upper_mark_eV": -0.2}, "Br 4p": {"electrons_per_atom": 5.2, "centre_eV": -2.29, "lower_mark_eV": -4.3, "upper_mark_eV": -0.6}}, "shares_within_0.3_eV_of_the_valence_band_top_percent": {"Br 4p": 53, "Rh 4d": 46, "the rest": 1}, "shares_within_0.3_eV_of_the_conduction_band_bottom_percent": {"Rh 4d": 47, "Br 4p": 47, "In 5p": 1, "the rest": 5}, "shares_of_the_highest_filled_state_percent": {"Br 4p": 56, "Rh 4d": 43, "the rest": 1}, "shares_of_the_lowest_empty_state_percent": {"Rh 4d": 50, "Br 4p": 43, "In 5p": 2, "the rest": 5}}, "ground_state": {"method": "r²SCAN+rVV10", "program": "our DFT code", "energy_above_hull_meV_per_atom": 0, "magnetic_order": "none"}, "notes_on_the_results": {"notes": ["Part of In 5p lies far down, among the s bands, which pull its lower mark down to −14.8 eV, and can pull its centre too, which comes out at −7.14 eV, so neither is given as a value."]}, "run_times": {"this_property": ["Our DFT code, r²SCAN+rVV10 single point with density of states (8 atoms, 100 k-points, 900-point k-mesh for the density of states): 40 s on 16 vCPUs (Intel Xeon)."]}}